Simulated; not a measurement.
{"formula": "Ag2TiF6", "space_group": "P4_2/mnm", "property": "point defect", "of": {"defect": "interstitial F"}, "method": {"name": "DD-RSH-CAM supercell at one k-point, with the atoms held where r²SCAN left them after a search in PBEsol, and corrected for its size", "program": "VASP 6.6.1, with our DFT code for the band gap and the permittivities, and pydefect 0.10.1 for the correction"}, "notes": ["Charges from +1 to −1 were calculated, in a supercell of 72 atoms whose images lie 10.4 Å apart. There, at one mean-value k-point, away from Γ, VASP relaxed nine defect structures with PBEsol, and then, with r²SCAN, the best at each charge that the defect held. A relaxation stops, often at its first step in the second functional, once it is predicted to gain under 4 meV more in the first or 8 meV in the second, and that gain is counted. One that runs out of steps may have up to 50 meV left. The size correction (after Kumagai and Oba) uses a static permittivity of 7.8 to 8.9 by axis.", "VASP then ran DD-RSH-CAM on three of the defect's structures and on the perfect cell, with the atoms held. Those are the states that were stable in r²SCAN or might become so, and the hybrid hasn't tested any other charge. The valence-band top is the perfect cell's highest level, moved by r²SCAN's step from its k-point to the true top, and the gap of 7.5 eV is DD-RSH-CAM's by our DFT code. DD-RSH-CAM's share of exact exchange falls from 100% at short range to 35% at long range, which is the inverse of the crystal's electronic permittivity, and is half way between at 0.4 Å. Where a band edge is made of d levels whose shell isn't full, DD-RSH-CAM's gap can be far too wide: by 1 to 3 eV in the monoxides from MnO to NiO (Liu et al., 2020, J. Phys.: Condens. Matter 32, 015502). In our tests it is 0.7 eV too wide in TiO₂, whose shell is empty, and in LiCoO₂, whose cobalt has no moment, it is 6.5 eV where HSE06 gives 4.2.", "Each charge's spin was chosen at a k-point that splits degenerate levels, and in PBEsol unless another came close there, so a higher one may be the true one. Only its likeliest places were calculated, so a lower one may have been missed. Only the nearest neighbours are listed, so longer bonds may be left out.", "The remaining notes are on the crystal's structure and ground state.", "r²SCAN puts Cu's and Ag's filled d levels too high, so such a compound's gap is typically 1 to 2 eV too narrow, and can close."], "caution": "Some of these results are doubtful; see the notes after them.", "structure": {"cell": {"a": 5.188, "c": 10.321}, "sites": [["Ag", "4e", 0, 0, 0.3406], ["Ti", "2a", 0, 0, 0], ["F", "4f", 0.2548, 0.2548, 0], ["F", "8j", 0.3226, 0.3226, 0.3683]], "relaxed_in": "r²SCAN", "starting_structure": "a calculated one from the Alexandria database"}, "values": {"host_band_gap_eV": 7.53, "stable_charges": [0, -1], "further_charges_may_be_stable": true, "transition_levels": [{"charges": "0/-1", "above_valence_band_eV": 2.66, "below_conduction_band_eV": 4.88}]}, "ground_state": {"method": "r²SCAN", "program": "our DFT code", "energy_above_hull_meV_per_atom": 11, "magnetic_order": "none"}, "notes_on_the_results": {"notes": ["As the Fermi level rises through the gap, the defect's charge goes from 0 to −1. (0/−1) lies 2.66 eV above the valence-band top and 4.88 eV below the conduction-band bottom. No positive state was found to be stable in the gap (but no starting structure put a second hole into the first one's distortion).", "Counting from the valence-band top, the study from r²SCAN's energies, in HSE06's gap of 4.2 eV, has (0/−1) at 1.64 eV. That puts (0/−1) 2.58 eV below HSE06's conduction-band bottom. That study's energy at a charge of 0 isn't plain r²SCAN's, whose self-interaction tends to spread a carrier. The trapped hole's energy is taken from its orbital, as calculated in the same structure without that carrier.", "At a charge of −1, it has 4 Ag at 2.38 Å and 4 F at 2.78 Å. At a charge of 0, with one unpaired electron and 91% of the atoms' spin on one Ag and one F, it has 3 Ag at 2.06 to 2.52 Å.", "At a charge of 0, DD-RSH-CAM leaves a force of 1.4 eV/Å, net of any in the perfect cell, on an atom, so that state might gain up to some tenths of an eV by relaxing. With self-interaction taken out, the study in r²SCAN traps a hole 1.64 eV from the valence-band top, at a charge of 0. Methods can differ by half an eV or more on such a carrier, even on one structure.", "The remaining notes are on the crystal's structure and ground state.", "The crystal lies 11 meV per atom above another structure of this formula, one built by analogy with a form of Li₂HfF₆, in space group P-31m."], "on_the_method": {"known_error": "This sort of defect wasn't checked systematically, but donors' levels deeper than 0.1 eV were 0.4 eV from measured ones on average, and anion vacancies' 0.2 eV."}}, "run_times": {"this_property": ["Our DFT code, r²SCAN DFPT permittivity and Born charges with their ground state (18 atoms, 64 k-points, further k-points of its own for the field's response): 19 s on 16 vCPUs (AMD EPYC).", "Our DFT code, RPA@r²SCAN dielectric matrix at one q-point with its ground state (18 atoms, 4 k-points, 1,159 empty bands, 150 eV screening cutoff): 42 s on 16 vCPUs (Intel Xeon).", "Our DFT code, DD-RSH-CAM single point (18 atoms, 75 k-points): 82 s on 16 vCPUs (Intel Xeon).", "Our DFT code, DD-RSH-CAM's screened stand-in single point with band energies (18 atoms, 75 k-points, bands at 1 k-point): 4.0 min on 16 vCPUs (Intel Xeon).", "Our DFT code, r²SCAN single point, 2 runs (18 atoms): 8 s (36 k-points) and 12 s (150 k-points) on 4 vCPUs (Intel Xeon).", "Our DFT code, HSE06 single point with band energies (18 atoms, 75 k-points, bands at 1 k-point): 80 s on 16 vCPUs (Intel Xeon).", "Our DFT code, r²SCAN single point with band energies (18 atoms, 64 k-points, bands at 4 k-points): 11 s on 4 vCPUs (Intel Xeon).", "Our DFT code, r²SCAN DFPT Γ-point phonons, permittivity and Born charges with their ground state (18 atoms, 64 k-points, further k-points of its own for the field's response): 52 s on 16 vCPUs (AMD EPYC).", "pydefect, finite-size charge corrections, 17 runs: 2 to 4 s each on 4 vCPUs (AMD EPYC), summing to 49 s.", "Its runs, timed or not, include those on the perfect crystal, and the semilocal search for the defect's structures."]}}